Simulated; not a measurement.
{"step": "Ru(PF3)3* → Ru(PF3)2* + PF3*", "face": "CsCl-type RuSi(110)", "about": "Part of a network of reactions for the thermal atomic layer deposition of RuSi on itself. The slab was cut from the crystal at rev-vdW-DF2's lattice (a = 2.931 Å), and is 6.3 Å thick, with its lowest 50% of atoms held and Ru and Si outermost. In rev-vdW-DF2 it had the lowest surface energy of 8 endings of 5 low-index faces that aren't polar, each in its smallest cell, at chemical potentials midway between those of the film's equilibria with its two neighbouring solids. In rev-vdW-DF2's tests of this slab with Cl, CO and an adatom, a finer k-mesh than the energies' moved an energy of adsorption by up to 0.03 eV (1.5%), a wider cell (where the site was the same) by 0.02 eV (1.1%), and more held layers by 0.04 eV (2.2%), where the percentages are of those energies' mean size. The film is taken to be this form of the crystal, though it may grow in another, or be amorphous.", "method": "Plane-wave PAW DFT in our DFT code. rev-vdW-DF2 made the structures and vibrations, from starts that learned potentials proposed, and r²SCAN+rVV10, optB88-vdW and RPBE are single points on those structures. optB88-vdW is close kin to rev-vdW-DF2, so their agreement shows little, and RPBE has no dispersion, so it binds large fragments too weakly. A star marks what is adsorbed. Each fragment is alone in its cell on a clean face, where a film that grows is crowded and rough. Energies are electronic, with no zero-point energy unless they say so. The slab is Ru56Si56, with its lowest 56 atoms held, in a cell of 1.70 nm² by 25 Å, with a dipole correction. Its k-mesh is 2×2 shifted for structures and 3×3 for energies, which are extrapolated from a Gaussian smearing of 0.2 eV. Each energy had a search for lower electronic states. rev-vdW-DF2's also tested for a magnet, and the other methods have spin only where it found one. Wavenumbers are with the slab held still, so by the reduced mass the stretch of a bond to one of its atoms is too low, by up to about half where that atom is much the lighter. Reactants and products are each at their lowest found, and apart, from runs that aren't among those timed here. Atoms count as bonded within 1.22 times the sum of their covalent radii plus 0.1 Å, and hollows of different stacking aren't told apart.", "search": "The learned potential PET-MAD began 18 scans and 40 guesses with the bonds half made, and refined the lowest, which it also tried at 24 other places. Another learned potential climbed from 32 copies of the lowest tops. DFT tried 3 of the lowest paths, and a lower one may exist. Moves between sites and conformers are taken to be faster than the step. One calculator jumped between all these structures, which is the likely cause of any warning on its trajectory's energy.", "known_errors": ["Against 15 barriers of small molecules on Ru, Rh, Ir and NiAl, derived from measurements (three are those of functionals that match molecular beams, one of them RPBE), the mean absolute error was 0.41 eV (46% of the mean size) in rev-vdW-DF2, 0.50 (55%) in r²SCAN+rVV10, 0.35 (39%) in optB88-vdW and 0.16 (18%) in RPBE. On average rev-vdW-DF2 put the 7 from the gas 0.56 eV (77%) too low, the 5 splittings on the surface 0.29 eV (31%) too low and the 3 recombinations 0.28 eV (22%) too high. In rev-vdW-DF2, 29 differences between them of over 0.2 eV (0.87 on average) were 58% off, and 86% had the right sign. So rev-vdW-DF2 missed our pass mark (0.2 eV and 25%, with differences under 50% off and 85% right in sign). RPBE met it. Trends between faces are barely tested. No measured case had a halogen, a precursor or a large ligand, or was on Mo or a silicide.", "In all 26 whole reactions that were checked against tabulated enthalpies (of metal halides, carbonyls and RuO₄), all four methods put the way from the gaseous precursor to the film too far uphill, by a mean 1.6 to 1.9 eV a molecule (47% to 57% of the mean size). Their spread doesn't show this error, and how it's shared among the steps is unknown.", "A random 162 steps were searched again on PET-MAD alone, about three times as hard and from another seed. In rev-vdW-DF2 its top was over 0.1 eV lower (about 14% of a typical barrier) in 24, and that much higher in 11. Only 10 of the lower ones were converged saddles that lead to the products, and those were at most 0.5 eV lower.", "As a test of the program alone, VASP made r²SCAN+rVV10 single points on the same structures for 1099 steps of smaller fragments without spin. Its barriers differed from our DFT code's by a mean 0.004 eV (0.6% of their mean size), and by at most 0.03."], "outcome": "The top is a saddle that was converged on DFT's forces, with a negative curvature along its mode. DFT relaxations from its two sides gave the structures before and after it. Those could stop at 0.05 eV/Å, so either may be a shelf and no true minimum.", "top_above_the_reactants_eV": {"rev-vdW-DF2": 0.92, "r²SCAN+rVV10": 1.13, "optB88-vdW": 0.87, "RPBE": 1.04, "range": "0.26 eV, 26% of their mean size (0.26 eV without RPBE)"}, "reaction_energy_eV": {"rev-vdW-DF2": 0.07, "r²SCAN+rVV10": 0.14, "optB88-vdW": 0.09, "RPBE": 0.04, "range": "0.10 eV, of values near zero (0.07 eV without RPBE)", "signs": "agree"}, "rates": {"about": "By transition-state theory, at kT/h over the highest in free energy of the top and the two sides, with no tunnelling, diffusion or count of equivalent paths. Where two fragments meet, a constant is per site, and is to be multiplied by both coverages. The adsorbate's atoms vibrate harmonically on a rigid slab, with imaginary modes and those under 50 cm⁻¹ raised to that, which understates the entropy of what is loosely bound.", "°C": [200, 300, 400], "forward": {"rev-vdW-DF2_zero_point_change_to_the_top_eV": -0.02, "rev-vdW-DF2_prefactor_over_the_top_at_300_°C_per_s": "2.4e+12", "log10_rate_constant_per_s": {"rev-vdW-DF2": [2.8, 4.5, 5.7], "r²SCAN+rVV10": [0.6, 2.7, 4.1], "optB88-vdW": [3.3, 4.9, 6.1], "RPBE": [1.5, 3.4, 4.8], "range": [2.7, 2.2, 2.0], "range_without_RPBE": [2.7, 2.2, 2.0]}}, "backward": {"rev-vdW-DF2_zero_point_change_to_the_top_eV": -0.02, "rev-vdW-DF2_prefactor_over_the_top_at_300_°C_per_s": "1.7e+12", "log10_rate_constant_per_s": {"rev-vdW-DF2": [3.3, 4.9, 6.0], "r²SCAN+rVV10": [1.9, 3.8, 5.0], "optB88-vdW": [4.1, 5.5, 6.5], "RPBE": [1.7, 3.6, 4.9], "range": [2.4, 1.9, 1.6], "range_without_RPBE": [2.2, 1.7, 1.5]}}}, "in_rev-vdW-DF2": {"apart": {"Ru(PF3)3*": "Ru to 2 Ru and 2 Si", "Ru(PF3)2*": "Ru to 2 Ru and 2 Si", "PF3*": "P to 1 Ru"}, "along_the_path": {"before": {"eV_against_the_top_on_the_structures_mesh": -0.94, "parting_Ru1–P7_Å": 2.22, "bonded": "Ru to 2 Ru and 2 Si"}, "top": {"eV_against_the_top_on_the_structures_mesh": 0.0, "parting_Ru1–P7_Å": 2.49, "bonded": "Ru to 1 Ru and 2 Si; P to 1 Ru"}, "after": {"eV_against_the_top_on_the_structures_mesh": -0.8, "parting_Ru1–P7_Å": 3.93, "bonded": "Ru to 2 Ru and 2 Si; P to 1 Ru"}}, "at_the_top": {"bonds_to_the_slab_Å": {"Ru1–Si(s)": [2.34, 2.61], "Ru1–Ru(s)": [2.79], "P7–Ru(s)": [2.52]}, "own_bonds_Å": {"Ru1–P3": 2.2, "F2–P3": 1.59, "P3–F4": 1.58, "P3–F5": 1.58, "Ru1–P7": 2.49, "F6–P7": 1.64, "P7–F8": 1.6, "P7–F9": 1.6, "Ru1–P11": 2.22, "F10–P11": 1.58, "P11–F12": 1.59, "P11–F13": 1.58}, "bader_charge_e": -0.56, "bader_charges_e": {"Ru1": -0.26, "F2": -0.81, "P3": 2.35, "F4": -0.79, "F5": -0.8, "F6": -0.8, "P7": 2.18, "F8": -0.79, "F9": -0.8, "F10": -0.79, "P11": 2.36, "F12": -0.81, "F13": -0.8}, "work_function_eV": {"clean": 5.13, "with_it": 5.7}, "d_band_centre_of_the_bonded_atoms_when_clean_eV": -1.32, "largest_move_of_a_slab_atom_Å": 0.29, "wavenumbers_cm-1": "58i 17 32 37 42 44 62 66 76 79 87 133 160 172 186 191 201 201 231 283 288 317 346 352 360 368 393 479 485 496 638 737 771 777 793 802 806 814 853", "structure_Å": "Ru1 0.00 0.00 1.85; F2 0.38 -3.06 3.03; P3 0.70 -1.52 3.27; F4 0.26 -1.46 4.79; F5 2.25 -1.68 3.52; F6 -4.02 -0.24 2.64; P7 -2.38 -0.26 2.52; F8 -2.31 0.70 3.80; F9 -2.33 -1.71 3.19; F10 0.48 1.53 4.74; P11 0.38 1.74 3.17; F12 1.73 2.57 3.01; F13 -0.60 2.98 3.20; Si(s) 1.89 0.79 0.24; Si(s) -0.34 -1.02 -0.23; Ru(s) -0.36 1.85 -0.20; Ru(s) -2.62 0.00 0.03"}}, "notes": ["Whatever has over nine atoms other than H is in a wider cell than the rest. Each energy is taken against its own cell's clean slab."], "run_times": ["a search for a fragment's poses with the learned potential PET-MAD (125 atoms): 1,919 s on 16 vCPUs (Intel Xeon).", "a search for a step's saddles with the learned potential PET-MAD (125 atoms): 2,708 s on 16 vCPUs (Intel Xeon).", "rev-vdW-DF2 search for a saddle and its ends in our DFT code, with the learned potential PET-MAD choosing the steps, 2 runs (125 atoms): 1,279 to 2,913 s each on 16 vCPUs (AMD EPYC, Intel Xeon).", "rev-vdW-DF2 relaxation of a slab in our DFT code (112 atoms): 51 s on 16 vCPUs (AMD EPYC).", "rev-vdW-DF2 single point on a slab in our DFT code, with a search for lower electronic states, 3 runs (112 to 125 atoms): 32 to 483 s each on 16 vCPUs (AMD EPYC).", "r²SCAN+rVV10 single point on a slab in our DFT code, with a search for lower electronic states, 2 runs (112 to 125 atoms): 232 to 297 s each on 16 vCPUs (AMD EPYC).", "optB88-vdW single point on a slab in our DFT code, with a search for lower electronic states, 2 runs (112 to 125 atoms): 64 to 183 s each on 16 vCPUs (AMD EPYC, Intel Xeon).", "RPBE single point on a slab in our DFT code, with a search for lower electronic states, 2 runs (112 to 125 atoms): 51 to 101 s each on 16 vCPUs (AMD EPYC, Intel Xeon).", "searches for saddles and their ends with a learned potential, and not DFT (125 atoms): 23 s on one shared H100.", "rev-vdW-DF2 force constants of an adsorbate by finite differences in our DFT code, 3 runs (125 atoms): 675 to 1,969 s each on 16 vCPUs (AMD EPYC, Intel Xeon)."]}